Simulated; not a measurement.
{"formula": "MnIn2TiO6", "space_group": "R3", "property": "orbital make-up of the electronic states", "method": {"name": "r²SCAN+U (U = 1.7 eV on Mn and 1.4 eV on Ti), with Löwdin's projections of the states", "program": "our DFT code", "known_error": "In our tests on eleven compounds of Cr to Ni, VASP's U, which acts on other orbitals than our DFT code's, gave the d states 1 to 9 points more of the valence edge, in one made the lowest empty state another band's, and moved the d states' centre up by up to 0.4 eV and the anion's p down by up to 0.6 in the five where those were compared, while another choice of orbitals often changes a share by 10 to 60% of itself."}, "notes": ["Our DFT code projects the states on free atoms' orbitals, made orthogonal by Löwdin's method, and our own script averages over energy, so counts and shares are approximate.", "A shell's centre is the mean energy of the middle 80% of its filled states, over all its element's atoms, and its marks are the means around their 10% and 90% points. Its count includes its share of the bonds, so a formally empty shell has one too.", "What a shell has below the lowest energy that is counted, as in the 2s bands of N, O and F, is left out, so its count can be short.", "Energies are from the valence-band top, and states are counted down to −12 eV, or −17 for In 5s. A shell may have gaps between its marks, so its centre is a mean and needn't be a level. Weight in a distant band can pull a mark far out, and the centre too.", "The U lowers the filled states of the shell that it acts on and raises the empty ones, so these figures depend on its size.", "The shares of the highest filled and the lowest empty state are means over any states that are degenerate with them. Those within 0.3 eV can differ, since a flatter band nearby can outweigh that state.", "These states are calculated without spin–orbit coupling, which would split In 5p.", "The remaining notes are on the crystal's structure and ground state.", "In our tests on oxides of divalent Mn or Ni, the gap in r²SCAN with a U was mostly too narrow, by up to 1.8 eV.", "r²SCAN+U can choose the wrong magnetic order, or give one to a crystal that really has none."], "caution": "Some of these results are doubtful; see the notes after them.", "values": {"filled_shells": {"Mn 3d": {"electrons_per_atom": 5.2, "centre_eV": -2.46, "lower_mark_eV": -4.9, "upper_mark_eV": -0.4}, "In 5s": {"electrons_per_atom": 0.5, "centre_eV": -6.23, "lower_mark_eV": -7.1, "upper_mark_eV": -3.6}, "In 5p": {"electrons_per_atom": 0.7, "centre_eV": -4.62, "lower_mark_eV": -5.9, "upper_mark_eV": -2.8}, "Ti 3d": {"electrons_per_atom": 1.9, "centre_eV": -4.32, "lower_mark_eV": -6.1, "upper_mark_eV": -2.0}, "O 2p": {"electrons_per_atom": 5.0, "centre_eV": -3.58, "lower_mark_eV": -5.8, "upper_mark_eV": -1.8}}, "shares_within_0.3_eV_of_the_valence_band_top_percent": {"Mn 3d": 47, "O 2p": 46, "Ti 3d": 3, "In 5p": 1, "the rest": 3}, "shares_within_0.3_eV_of_the_conduction_band_bottom_percent": {"In 5s": 33, "O 2p": 14, "Ti 3d": 8, "In 5p": 3, "Mn 3d": 1, "the rest": 41}, "shares_of_the_highest_filled_state_percent": {"O 2p": 52, "Mn 3d": 44, "Ti 3d": 1, "the rest": 3}, "shares_of_the_lowest_empty_state_percent": {"In 5s": 36, "O 2p": 12, "Ti 3d": 3, "In 5p": 1, "the rest": 48}, "other_spins_edge_below_the_valence_band_top_eV": 1.67, "other_spins_edge_above_the_conduction_band_bottom_eV": 0.14, "top_and_bottom_have_opposite_spins": false}, "structure": {"cell": {"a": 5.357, "c": 14.28}, "sites": [["Mn", "3a", 0, 0, 0], ["In", "3a", 0, 0, 0.2196], ["In", "3a", 0, 0, 0.7201], ["Ti", "3a", 0, 0, 0.5086], ["O", "9b", 0.0075, 0.7182, 0.6071], ["O", "9b", 0.0333, 0.3328, 0.1141]], "relaxed_in": "r²SCAN+U (U = 1.7 eV on Mn and 1.4 eV on Ti)", "starting_structure": "a calculated one from the Alexandria database"}, "ground_state": {"method": "r²SCAN+U", "program": "our DFT code", "energy_above_hull_meV_per_atom": 54, "magnetic_order": "ferromagnetic", "kind_of_order_is_decided_in_this_method": false}, "notes_on_the_results": {"notes": ["The rest of the states lies in shells that aren't named, such as most elements' outer s, or in no orbital, as between the atoms. At the conduction-band bottom it is so large that the named shells are a poor description. Most metals' empty p shells aren't projected on, so their neighbours' counts and shares take in part of that weight.", "The remaining notes are on the crystal's structure and ground state.", "The magnetic order is undecided, since the lowest states are too close to rank with confidence.", "The gap depends on the order: in r²SCAN+U and on the same k-points, another state, with opposed spins and no net moment, has a gap that is 0.29 eV wider."]}, "run_times": {"this_property": ["Our DFT code, r²SCAN+U single point with density of states (10 atoms, 6×6×6 k-mesh, 13×13×13 k-mesh for the density of states, spin-polarised): 67 s on 16 vCPUs (AMD EPYC)."]}}